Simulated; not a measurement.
{"formula": "RbV2Br6", "space_group": "C2/m", "property": "magnetocrystalline anisotropy and orbital moments", "method": {"name": "r²SCAN with spin–orbit coupling, by second variation with a local stand-in for r²SCAN's exchange–correlation kernel in the spins' response", "program": "dft", "known_error": "On 20 ferromagnetic metals in our tests, given their measured structures and orders, it had the measured easy direction for 15 and the anisotropy constant within a factor of two for 10, but another order can reverse its sign."}, "notes": ["These values belong to the calculated collinear order, which may well not be the real one, and another order would have others.", "The finest k-mesh has 1,440 points, with 162 empty bands and a smearing of 0.1 eV.", "An element's sites are numbered as they come in the structure.", "The remaining notes are on the crystal's structure and ground state.", "r²SCAN+U+rVV10 can choose the wrong magnetic order, or give one to a crystal that really has none.", "With a U, an order of the d orbitals can distort a crystal far more than it really does."], "caution": "The crystal's structure or ground state is in some doubt; see the notes after the results.", "structure": {"cell": {"a": 6.68, "b": 11.587, "c": 7.568, "beta": 90.44}, "sites": [["Rb", "2a", 0, 0, 0], ["V", "4h", 0, 0.3329, 0.5], ["Br", "4i", 0.373, 0, 0.3018], ["Br", "8j", 0.183, 0.1827, 0.6947]], "relaxed_in": "r²SCAN+U+rVV10 (U = 1 eV on V)", "starting_structure": "a calculated one from the Alexandria database"}, "values": {"anisotropy_constant_MJ_per_m3": null}, "ground_state": {"method": "r²SCAN+U+rVV10", "program": "dft", "energy_above_hull_meV_per_atom": 43, "magnetic_order": "ferromagnetic", "kind_of_order_is_decided_in_this_method": false}, "notes_on_the_results": {"notes": ["None of the figures below is given as a value, since it is an oxide or a halide that comes out as a metal, which is often false and then spoils the anisotropy.", "Spin–orbit coupling is added to the collinear state by second variation. In r²SCAN the spin moments within atomic spheres are V 2.23 μB. This calculation leaves out the U, so its moments and gap differ from the ground state's. The net spin moment gives μ₀M = 0.20 T.", "The easiest direction comes out as b. Spins along [−0.49 0 1] cost 0.139 meV per magnetic atom more, and along [1 0 0.39], the hardest, 0.400. The barrier between the first two is K = 0.152 MJ/m³, to within about 0.004 from the k-points and their smearing.", "Orbital moments within atomic spheres, in second variation, with the spins along b and then along [−0.49 0 1], and positive where parallel to the atom's spin: V −0.038 and −0.036; Br1 0.003 and 0.002; Br2 0.002 and 0.003 μB.", "The remaining notes are on the crystal's structure and ground state.", "The crystal's structure is within 0.1 Å of space group P-31m.", "The crystal's relaxation began in space group P-31m with 9 atoms in the primitive cell, and didn't keep that symmetry.", "The magnetic order is undecided, since the lowest states are too close to rank with confidence.", "The crystal comes out as a metal with its U, which suits insulators: a U favours moments, and an order of charges or orbitals that would open a gap can be missed."]}, "run_times": {"this_property": ["r²SCAN single point with force-theorem magnetic anisotropy, 2 runs (9 atoms, 180 k-points, spin-polarised): 84 s and 6.7 min (1,440-point k-mesh for the non-self-consistent bands) on 16 vCPUs (Intel Xeon).", "pymatgen, Ewald sums of magnetic dipoles: 1 s on 4 vCPUs (AMD EPYC).", "Together these used 2.2 vCPU-hours."]}}